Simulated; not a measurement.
{"material": "amorphous Cu₅₈.₆Zr₄₁.₄", "nominal_atomic_percent": {"Cu": 58.6, "Zr": 41.4}, "how_its_cells_were_made": "The learned potential PET-MAD-S 1.6 cooled 6 melts of about 99 atoms (starting temperature 1600 to 1800 K) at 13 to 14 K/ps, with its pressure corrected to DFT's, to 45% of their starting temperature, and then to 300 K in a few ps. VASP, in r²SCAN at one k-point, without spin, then relaxed each glass's atoms and volume at 0 K. So fast a quench leaves more disorder than a real glass has, and the composition may really crystallise or unmix.", "cell": "Number 2 of 6. One cell's values scatter about the glass's.", "atoms_in_the_cell": {"Cu": 58, "Zr": 41}, "structure": {"method": "A learned potential's quench, relaxed in r²SCAN by VASP.", "cubic_cell_side_angstrom": 11.742, "positions_angstrom": {"Cu": [[10.73, 5.16, 0.34], [1.91, 2.92, 8.77], [9.52, 2.75, 11.57], [0.75, 8.04, 8.71], [1.75, 4.94, 7.06], [9.63, 9.85, 1.88], [4.04, 8.73, 3.58], [11.24, 0.99, 0.9], [11.7, 6.76, 4.33], [1.25, 7.95, 11.12], [1.86, 11.58, 5.49], [2.86, 6.98, 8.16], [5.77, 10.44, 3.63], [4.99, 11.24, 8.93], [9.12, 9.68, 8.97], [6.05, 3.68, 8.11], [9.84, 5.63, 2.76], [4.55, 8.81, 8.32], [3.72, 4.7, 8.75], [3.76, 0.02, 11.19], [9.48, 11.43, 7.25], [3.98, 5.16, 1.23], [2.63, 6.93, 2.53], [1.13, 7.34, 6.5], [8.38, 4.07, 4.18], [7.22, 10.89, 10.02], [2.04, 0.41, 1.29], [6.13, 0.69, 11.38], [4.66, 11.51, 1.73], [1.56, 9.79, 7.08], [8.11, 4.65, 1.2], [2.82, 0.42, 7.99], [2.88, 11.03, 3.36], [7.15, 2.56, 0.66], [8.75, 0.44, 0.85], [9.63, 2.25, 8.3], [3.1, 4.07, 10.99], [10.56, 8.96, 3.89], [6.6, 2.7, 5.44], [6.43, 0.22, 5.48], [11.53, 3.44, 7.58], [7.88, 8.52, 3.08], [3.63, 7.84, 6.02], [7.36, 6.14, 3.13], [11.3, 2.99, 9.98], [4.54, 6.19, 3.99], [0.35, 10.58, 2.63], [11.18, 11.11, 5.07], [4.96, 9.67, 11.09], [7.52, 2.59, 9.97], [4.76, 1.51, 6.86], [1.68, 5.8, 0.55], [9.95, 0.24, 2.99], [2.23, 5.97, 4.88], [11.56, 10.32, 9.11], [6.64, 5.45, 5.46], [0.4, 4.97, 2.53], [9.03, 9.77, 11.32]], "Zr": [[4.22, 10.53, 6.1], [5.89, 4.0, 2.96], [6.97, 10.18, 1.18], [9.93, 2.93, 2.4], [0.75, 1.45, 3.51], [11.69, 7.53, 1.73], [4.25, 2.3, 1.01], [9.74, 0.4, 10.11], [8.61, 7.21, 0.9], [4.24, 1.49, 4.09], [9.57, 1.7, 5.35], [8.99, 4.93, 10.02], [2.72, 3.95, 3.32], [7.23, 1.12, 7.8], [9.17, 6.87, 4.98], [2.84, 9.42, 1.15], [10.77, 5.99, 7.56], [0.96, 3.2, 0.6], [11.44, 4.15, 5.0], [2.11, 2.4, 6.1], [8.45, 10.45, 4.76], [5.51, 7.35, 1.53], [4.45, 2.17, 9.58], [1.52, 8.94, 4.39], [2.51, 9.88, 9.63], [5.93, 4.89, 11.0], [4.31, 4.26, 6.04], [10.66, 9.04, 6.8], [8.44, 4.17, 6.88], [3.71, 7.01, 10.72], [10.44, 7.63, 10.23], [11.68, 10.24, 0.05], [5.56, 6.4, 7.94], [0.18, 0.63, 7.47], [8.33, 7.13, 7.86], [1.0, 5.33, 9.7], [6.18, 8.04, 5.06], [6.86, 7.98, 10.34], [6.94, 9.74, 7.55], [7.12, 1.17, 3.0], [1.34, 0.92, 10.39]]}}, "density": {"method": "The volume that VASP's r²SCAN gave after the learned potential's quench.", "known_error": "Against 31 measured amorphous metals it was 3% high on average, and its root-mean-square error in a change was 9%.", "g_per_cm3": 7.62}, "resistivity": {"method": "Calculated by the Kubo–Greenwood formula, in r²SCAN without spin, by our plane-wave PAW DFT code, at 500 eV on a shifted 3×3×3 mesh. The formula's delta function is broadened to a half-width of 0.1 eV at 1/e of its height. The conductivity is averaged over the axes. The structure is VASP's relaxed one, with no thermal motion, so the temperature enters only by the Fermi function. Spin–orbit coupling, localisation beyond the cell, and a real sample's impurities, voids and surfaces are left out.", "known_error": "It narrowly missed our bar on 93 measured amorphous metals with under 40% of Mn, Fe and Co. It was about 10% low on average, and the root-mean-square error of the logarithm was 26% (32% among films), against 53% for one constant. By a split made afterwards, the 71 that are based on transition metals give 21% against 28%, with 83% of clearly different pairs in the right order, where our bar is 85%. All ten that measure over 300 µΩ cm came out at 0.4 to 0.7 of that. Only one of the 93 held nitrogen, and none was a boride or phosphide of an early transition metal.", "at_300_k_microohm_cm": 169.0, "at_other_broadenings_microohm_cm": {"0.05 eV": 172.0, "0.2 eV": 172.0, "0.4 eV": 169.0}, "notes_on_the_results": {"cautions": ["Among the checked alloys that were calculated at 100 to 200 µΩ cm, one constant did as well as this method (22%), so a small difference from another such alloy may not be real."]}}, "density_of_states": {"method": "Our sums over the same levels, in r²SCAN without spin, by our plane-wave PAW DFT code, each broadened by exp(−x²/s²) with s = 0.15 eV, and counting both spins.", "known_error": "It wasn't checked against measurements. A measured Sommerfeld coefficient is larger than the bare one, by the electrons' coupling to vibrations and spins.", "at_the_fermi_level_per_ev_and_atom": 0.72}, "run_times": ["r²SCAN ground state and Kubo–Greenwood sums in our DFT code (99 atoms): 324 s on 16 vCPUs (AMD EPYC)."]}